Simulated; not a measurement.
{"formula": "MoO3", "space_group": "P6_3/m", "property": "large polarons", "method": {"name": "r²SCAN, by Fröhlich's model and Feynman's solution of it, from the band masses, the Born charges and the vibrations at Γ", "program": "dft", "known_error": "In our tests on six simple semiconductors and halides, the electrons' coupling lay within 20% of the value that follows from measurements in five (listed by Devreese, arXiv:cond-mat/0004497) and was half of it in CuCl (whose measured phonon we took from memory), and holes, edges of d or f bands and compounds of Pb, Bi or Po weren't tested."}, "notes": ["Masses are in electron masses, at the polar phonons' energy from each band edge, and α is the Fröhlich coupling. The model leaves out short-range forces, which can trap a carrier whatever its α.", "Here k is in the reciprocal vectors of the cell that is given.", "The remaining notes are on the crystal's structure and ground state.", "In a wide-gap oxide of Ti, V, Nb, Ta, Mo or W, the gap in r²SCAN is typically 0 to 15% below the measured edge of absorption, by our tests."], "caution": "The crystal's structure or ground state is in some doubt; see the notes after the results.", "structure": {"cell": {"a": 10.745, "c": 3.692}, "sites": [["Mo", "6h", 0.1086, 0.461, 0.25], ["O", "6h", 0.0141, 0.2818, 0.25], ["O", "6h", 0.2153, 0.7155, 0.25], ["O", "6h", 0.5013, 0.422, 0.25]], "relaxed_in": "r²SCAN", "starting_structure": "a calculated one from the Open Quantum Materials Database"}, "values": {"electron_frohlich_coupling": 7.89, "electron_polaron_binding_meV": null, "electron_polaron_mass_m_e": null, "hole_frohlich_coupling": 8.69, "hole_polaron_binding_meV": null, "hole_polaron_mass_m_e": null, "mean_longitudinal_polar_phonon_meV": 60}, "ground_state": {"method": "r²SCAN", "program": "dft", "energy_above_hull_meV_per_atom": 45, "magnetic_order": "none"}, "notes_on_the_results": {"notes": ["ε∞ is 3.67 and ε₀ is 10.1, and 1/ε∞ − 1/ε₀, as a mean over directions, is 0.171. The longitudinal polar modes that screen most lie between 15 and 121 meV. One mean stands for them only roughly.", "Electrons, at a point near k = (0, 0, 0.42): the conductivity mass is 4.2, and α uses ⟨√m⟩² = 7.6. Summed over the polar modes, α is 7.89, and with a mean phonon of 55 meV the length √(ħ/2mω) is 3.0 Å. The polaron is bound by 524 meV, and its mass is 1400. With the band's anisotropy, the coupling is taken to add to the polaron's mass as α = 12.45 would in a round band. By direction and band, the masses run from about 1.5 to 26 or more, so one mass stands for them only roughly. The polaron's binding and mass count as no value, since so strongly coupled a carrier may well trap itself and hop, which a large polaron's model doesn't describe.", "Holes, at K: the conductivity mass is 8.8, and α uses ⟨√m⟩² = 10. Summed over the polar modes, α is 8.69, and with a mean phonon of 61 meV the length √(ħ/2mω) is 2.5 Å. The polaron is bound by 663 meV, and its mass is 500. The polaron's binding and mass count as no value, since so strongly coupled a carrier may well trap itself and hop, which a large polaron's model doesn't describe.", "The remaining notes are on the crystal's structure and ground state.", "The crystal lies 45 meV per atom above another structure of this formula, one from the Materials Project in space group P2_1/c.", "Another structure of this formula, a measured one (COD 9014987) in space group Pnma, lies 17 meV per atom below the crystal."]}, "run_times": {"this_property": ["r²SCAN DFPT Γ-point phonons, permittivity and Born charges with their ground state (24 atoms, 54 k-points, further k-points of its own for the field's response): 58 s on 16 vCPUs (AMD EPYC).", "r²SCAN single point with band energies, 2 runs (24 atoms, 54 k-points): 10 s (bands at 64 k-points) and 15 s (bands at 71 k-points) on 16 vCPUs.", "r²SCAN single point with band energies, 2 runs (24 atoms, 54 k-points, bands at 1 k-point): 8 to 12 s each on 4 vCPUs (AMD EPYC).", "Together these used 23 vCPU-minutes."]}}